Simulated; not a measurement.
{"formula": "CsGdCdO3", "space_group": "Cmcm", "property": "refractive index and optical absorption", "method": {"name": "r²SCAN by independent particles, moved to HSE06's gap, without excitons, local fields, phonons or spin–orbit coupling", "program": "dft", "known_error": "We have no test on magnets, and in our tests on 54 other crystals with direct gaps over 1.2 eV, it missed the refractive index measured below the gap by 3% on average."}, "notes": ["In a magnet one shift for all transitions is crude, and those within an ion's own shell, which colour many such crystals, are missing. r²SCAN misplaces the f levels of Gd, so the transitions from or to them are unreliable.", "The onsets share the error of HSE06's gap. In our tests on 31 oxides and halides of Zn, Cd, Ga, In, Ge, Sn or Sb, HSE06's gap was nearly always narrower than the measured one, by 0.55 eV on average.", "The remaining notes are on the crystal's structure and ground state.", "The gap in r²SCAN is typically 20 to 30% too narrow, by our tests.", "r²SCAN can choose the wrong magnetic order, or give one to a crystal that really has none."], "structure": {"cell": {"a": 3.69, "b": 14.378, "c": 9.363}, "sites": [["Cs", "4c", 0, 0.3049, 0.25], ["Gd", "4a", 0, 0, 0], ["Cd", "4c", 0, 0.5792, 0.25], ["O", "4c", 0, 0.9801, 0.25], ["O", "8f", 0, 0.3995, 0.5295]], "relaxed_in": "r²SCAN", "starting_structure": "a calculated one from the Open Quantum Materials Database"}, "values": {"refractive_index_at_long_wavelengths": 1.88, "electronic_permittivity": 3.52, "refractive_index_at_589_nm": 1.92, "refractive_index_at_589_nm_by_polarisation": {"along a": 1.92, "along b": 1.86, "along c": 1.98}, "birefringence_at_long_wavelengths": 0.111, "birefringence_at_589_nm": 0.124, "abbe_number": 26, "onset_of_direct_absorption_at_1_per_μm_eV": 3.81, "onset_above_band_gap_eV": 0.29, "onset_of_direct_absorption_at_10_per_μm_eV": 4.74, "direct_absorption_at_589_nm_per_μm": 0, "efficiency_of_an_ideal_solar_cell_0.5_μm_thick_by_direct_absorption_percent": 0.3}, "ground_state": {"method": "r²SCAN", "program": "dft", "energy_above_hull_meV_per_atom": 90, "magnetic_order": "antiferromagnetic"}, "notes_on_the_results": {"notes": ["Every transition is moved up by 0.97 eV, which makes the least direct gap 3.72 eV, as in HSE06. The band gap in HSE06 is 3.52 eV, and without phonons nothing is absorbed between the two.", "The transition across r²SCAN's least direct gap is weak: its Kane energy 2|p|²/m is 0.24 eV, as a mean over polarisations (0.00 along a, 0.00 along b and 0.71 along c). The first transition at that point whose mean Kane energy is 1 eV or more lies 1.62 eV higher.", "Some polarisation reaches 1 per μm at 3.79 eV, and at 3.87 eV all of them do, a spread of 0.09 eV. By axis, it is first reached at 3.87 eV along a, 3.79 eV along b and 3.85 eV along c.", "Up to 11 eV, the mean ε₂, smoothed by 0.1 eV, has a peak of 4.1 at 7.5 eV."]}, "run_times": {"this_property": ["HSE06 single point with band energies (24 atoms, 20 k-points, bands at 6 k-points, spin-polarised): 88 s on 16 vCPUs (Intel Xeon).", "r²SCAN single point with independent-particle optics (24 atoms, 96 k-points, 48-point k-mesh for the optics, 273 bands, k·p interpolation between the k-points, spin-polarised): 3.4 min on 16 vCPUs (Intel Xeon).", "r²SCAN single point with independent-particle optics (24 atoms, 96 k-points, 1 k-point for the optics, 92 empty bands, spin-polarised): 93 s on 16 vCPUs (Intel Xeon).", "Together these used 1.7 vCPU-hours."]}}